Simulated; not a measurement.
{"formula": "Ba2ZnGa4Ge3", "space_group": "P-4m2", "property": "Bader charges", "method": {"name": "r²SCAN, with Bader's analysis of the density", "program": "our DFT code", "known_error": "In our tests on over 100 crystals, our DFT code's and VASP's mean charges of an element differed by 0.01 e in the median, and by about 0.3 e at most, in perchlorates, where our DFT code's match a calculation with all the electrons."}, "notes": ["Sites are numbered by element in the order of the structure's list, and are given only where an element's atoms differ by 0.05 e or more.", "A Bader charge is not an oxidation state: in a salt it's usually smaller, and in an alloy it also counts how the atoms share the space.", "Our own script averages the atoms' charges, and gives any maximum of the density on a bond between two like atoms of a non-metal or metalloid to those atoms.", "Electrons between the atoms, as in an electride, count as an atom's unless the density has a maximum there."], "structure": {"cell": {"a": 4.701, "c": 10.235}, "sites": [["Ba", "2g", 0, 0.5, 0.245], ["Zn", "1a", 0, 0, 0], ["Ga", "1c", 0.5, 0.5, 0.5], ["Ga", "1d", 0, 0, 0.5], ["Ga", "2g", 0, 0.5, 0.8789], ["Ge", "1b", 0.5, 0.5, 0], ["Ge", "2g", 0, 0.5, 0.6239]], "relaxed_in": "r²SCAN", "starting_structure": "a calculated one from the Alexandria database"}, "values": {"mean_charges_e": {"Ba": 1.25, "Zn": -0.22, "Ga": -0.07, "Ge": -0.66}, "charges_of_unlike_sites_e": {"Ga1": 0.02, "Ga2": 0.03, "Ga3": -0.17, "Ge1": -0.56, "Ge2": -0.71}, "mean_basin_volumes_Å3": {"Ba": 26.1, "Zn": 19.5, "Ga": 20.2, "Ge": 24.6}}, "ground_state": {"method": "r²SCAN", "program": "our DFT code", "energy_above_hull_meV_per_atom": 70, "magnetic_order": "none"}, "run_times": {"this_property": ["Our DFT code, r²SCAN single point with Bader charges (10 atoms, 384 k-points): 39 s on 4 vCPUs (AMD EPYC)."]}}